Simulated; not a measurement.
{"formula": "PbRu(PO4)2", "space_group": "C2/m", "property": "Bader charges", "method": {"name": "r²SCAN, with Bader's analysis of the density", "program": "our DFT code", "known_error": "In our tests on over 100 crystals, our DFT code's and VASP's mean charges of an element differed by 0.01 e in the median, and by about 0.3 e at most, in perchlorates, where our DFT code's match a calculation with all the electrons."}, "notes": ["Sites are numbered by element in the order of the structure's list, and are given only where an element's atoms differ by 0.05 e or more.", "A Bader charge is not an oxidation state: in a salt it's usually smaller, and in an alloy it also counts how the atoms share the space.", "Our own script averages the atoms' charges, and gives any maximum of the density on a bond between two like atoms of a non-metal or metalloid to those atoms.", "The values leave out spin–orbit coupling.", "The remaining notes are on the crystal's structure and ground state.", "The magnetic orders were compared without spin–orbit coupling, which is strong on Ru, and can change which is lowest.", "r²SCAN can choose the wrong magnetic order, or give one to a crystal that really has none."], "caution": "The crystal's structure or ground state is in some doubt; see the notes after the results.", "structure": {"cell": {"a": 8.007, "b": 5.231, "c": 7.479, "beta": 93.98}, "sites": [["Pb", "2a", 0, 0, 0], ["Ru", "2c", 0, 0, 0.5], ["P", "4i", 0.3682, 0, 0.7107], ["O", "4i", 0.2408, 0, 0.5472], ["O", "4i", 0.3025, 0, 0.8947], ["O", "8j", 0.02, 0.2573, 0.3046]], "relaxed_in": "r²SCAN", "starting_structure": "a calculated one from the Open Quantum Materials Database"}, "values": {"mean_charges_e": {"Pb": 1.6, "Ru": 2.02, "P": 3.86, "O": -1.42}, "charges_of_unlike_sites_e": {"O1": -1.37, "O2": -1.52, "O3": -1.39}, "mean_basin_volumes_Å3": {"Pb": 21.9, "Ru": 10.5, "P": 2.9, "O": 14.6}}, "ground_state": {"method": "r²SCAN", "program": "our DFT code", "energy_above_hull_meV_per_atom": 4, "magnetic_order": "antiferromagnetic"}, "notes_on_the_results": {"notes": ["The remaining notes are on the crystal's structure and ground state.", "Without a U, the gap in r²SCAN of a compound with moments on an open d shell can be several times too narrow."]}, "run_times": {"this_property": ["Our DFT code, r²SCAN single point with Bader charges (24 atoms, 128 k-points, spin-polarised): 86 s on 16 vCPUs (Intel Xeon)."]}}